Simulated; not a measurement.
{"formula": "Y2Pd4Au3", "space_group": "C2/m", "property": "relaxed structure and formation energy", "method": {"name": "r²SCAN", "program": "dft", "known_error": "On alloys and other crystals with few anions or none in our tests, it missed measured formation enthalpies by 0.05 eV per atom and volumes by 1.5% on average. Its competing phases and elements may have used any of our builds. Put on one zero, their energies agreed within 0.13 meV per atom in nine of ten, but about one magnetic run in fifty ended in another state."}, "notes": ["A learned potential took the relaxation's first steps, and DFT finished it. No distortion of lower symmetry was looked for, except any that an order of spins or orbitals brings, so the crystal may be unstable against one.", "The values with spin–orbit coupling rest on a further run, with no atom moved. All the others leave it out.", "The hull is built from a list of measured and predicted phases of these elements, in the same method. Most of those were relaxed by a learned potential and then loosely by DFT, which in a few left the potential's cell as it was.", "In our tests the cohesive energies of 22 transition metals missed by 0.4 eV per atom on average, and a compound carries its elements' errors in proportion.", "The states at the Fermi level are averaged over about 0.1 eV.", "A label such as Pd1 counts that element's sites, in the structure's order.", "The formation energy is relative to hcp Y (ferromagnetic in r²SCAN, unlike the real metal; the moments lower that metal by about 40 meV per Y atom), fcc Pd (ferromagnetic in r²SCAN, unlike the real metal; the moments lower that metal by about 10 meV per Pd atom) and fcc Au.", "Our list of phases has no other structure of this formula, so none was compared."], "values": {"formation_energy_eV_per_atom": -0.709, "energy_above_hull_meV_per_atom": 86, "cohesive_energy_eV_per_atom": 4.59, "band_gap_eV": 0.0, "states_at_fermi_level_per_eV_per_atom": 0.34, "unenhanced_sommerfeld_coefficient_mJ_per_K2_per_mol_of_atoms": 0.79, "density_g_per_cm3": 11.91, "volume_Å3_per_atom": 18.51, "magnetic_order": "none", "formation_energy_with_spin_orbit_eV_per_atom": -0.71, "band_gap_with_spin_orbit_eV": 0.0, "states_at_fermi_level_with_spin_orbit_per_eV_per_atom": 0.35, "dimensions_of_bonding": 3, "is_polar": false, "nearest_neighbours_Å": {"Au–Au": 2.76, "Pd–Au": 2.78, "Y–Pd": 2.8}, "neighbours": {"Y": "7 Pd at 2.80 to 3.08 Å and 6 Au (3 at 3.07, 2 at 3.19 and 1 at 3.34 Å)", "Pd1": "5 Au (2 at 2.78, 1 at 2.89 and 2 at 2.94 Å), 3 Y (2 at 2.88 and 1 at 2.92 Å) and 3 Pd (1 at 2.91 and 2 at 3.29 Å)", "Pd2": "4 Au (1 at 2.78, 1 at 2.80 and 2 at 2.90 Å), 4 Y (1 at 2.80, 1 at 2.90 and 2 at 3.08 Å) and 4 Pd (2 at 2.95 and 2 at 3.29 Å)", "Au1": "8 Pd (2 at 2.80, 2 at 2.89 and 4 at 2.90 Å) and 4 Y at 3.19 Å [cuboctahedron]", "Au2": "2 Au at 2.76 Å, 5 Pd (3 at 2.78 and 2 at 2.94 Å) and 4 Y (3 at 3.07 and 1 at 3.34 Å)"}, "lowest_mixture_of_other_formulas": [{"formula": "Y2Pd5Au", "space_group": "Pbam", "share_of_atoms": 0.533, "formation_energy_eV_per_atom": -0.907, "structure_is_from": "Alexandria"}, {"formula": "YPd2Au3", "space_group": "Imm2", "share_of_atoms": 0.333, "formation_energy_eV_per_atom": -0.63, "structure_is_by_analogy": true}, {"formula": "YAu3", "space_group": "Pmmn", "share_of_atoms": 0.133, "formation_energy_eV_per_atom": -0.759, "structure_is_from": "the Materials Project"}], "energy_above_that_mixture_meV_per_atom": 86}, "structure": {"cell": {"a": 8.602, "b": 4.567, "c": 8.481, "beta": 88.89}, "sites": [["Y", "4i", 0.376, 0, 0.233], ["Pd", "4i", 0.0505, 0, 0.3356], ["Pd", "4i", 0.3148, 0, 0.91], ["Au", "2a", 0, 0, 0], ["Au", "4i", 0.2835, 0, 0.5847]], "relaxed_in": "r²SCAN", "before_relaxation": {"source": "a calculated one from the Alexandria database", "space_group": "C2/m", "cell": {"a": 8.031, "b": 4.839, "c": 8.692, "beta": 94.56}, "sites": [["Y", "4i", 0.3363, 0, 0.226], ["Pd", "4i", 0.0069, 0, 0.3373], ["Pd", "4i", 0.3318, 0, 0.9], ["Au", "2a", 0, 0, 0], ["Au", "4i", 0.3249, 0, 0.5695]]}}, "notes_on_the_results": {"notes": ["No lower state came from starting with parallel spins."]}, "run_times": {"relaxation_and_ground_state": ["The learned potential PET-MAD, first guess at the structure, which DFT may not use (9 atoms): 8 s on 4 vCPUs (Intel Xeon).", "r²SCAN single point, 4 runs (9 atoms): from 15 s (180 k-points, light settings) to 39 s (180 k-points, spin-polarised, light settings) on 4 vCPUs (Intel Xeon), summing to 1.8 min.", "r²SCAN single point (9 atoms, 540 k-points): 17 s on 16 vCPUs (Intel Xeon).", "r²SCAN relaxation, 3 runs (9 atoms): from 15 s (256 k-points, 2 steps) to 40 s (256 k-points, 13 steps) on 16 vCPUs, summing to 74 s.", "r²SCAN single point with band energies (9 atoms, 300 k-points, bands at 368 k-points): 15 s on 16 vCPUs (AMD EPYC).", "r²SCAN single point with density of states (9 atoms, 144 k-points, 1,152-point k-mesh for the density of states): 9 s on 16 vCPUs (AMD EPYC).", "r²SCAN+SOC single point with density of states (9 atoms, 144 k-points, 1,152-point k-mesh for the density of states): 36 s on 16 vCPUs (AMD EPYC).", "Together these used 48 vCPU-minutes."]}}